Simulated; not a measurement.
{"formula": "HfMn6Ge6", "space_group": "P6/mmm", "property": "magnetocrystalline anisotropy and orbital moments", "method": {"name": "r²SCAN with spin–orbit coupling, in the projected form, by second variation, summed by tetrahedra, without the spins' canting", "program": "dft", "known_error": "On 20 ferromagnetic metals in our tests, given their measured structures and orders, it had the measured easy direction for 16 and the anisotropy constant within a factor of two for 10, but another order can reverse its sign. r²SCAN has no unique form for spins that can tilt. On 60 random magnets with small cells, in the DFT code but with smearing, older PAW data and coarser k-meshes, the spin–orbit part in its multicollinear form, which we trust less, differed from the projected form's by a median of 21%, and had the other sign for 6."}, "notes": ["With so heavy an element, second variation can be a third off a self-consistent result.", "The anisotropy is for 0 K, and includes the dipolar energy. We haven't tested the orbital moments against measurements.", "An element's sites are numbered as they come in the structure.", "The remaining notes are on the crystal's structure and ground state.", "r²SCAN can give a metal moments that are too large, or that the real one lacks, and can choose the wrong order."], "values": {"anisotropy_constant_MJ_per_m3": -0.28, "anisotropy_energy_meV_per_magnetic_atom": -0.053, "easy_plane_at_right_angles_to": "c", "direction_is_clear_of_the_k_point_error": true, "orbital_moments_μB": {"spins along c": {"Mn": 0.026, "Ge3": -0.001}, "spins along a": {"Mn": 0.022, "Ge3": -0.003}}}, "structure": {"cell": {"a": 5.092, "c": 8.13}, "sites": [["Hf", "1a", 0, 0, 0], ["Mn", "6i", 0.5, 0, 0.2492], ["Ge", "2c", "1/3", "2/3", 0], ["Ge", "2d", "1/3", "2/3", 0.5], ["Ge", "2e", 0, 0, 0.3387]], "relaxed_in": "r²SCAN", "starting_structure": "a calculated one from the Materials Project"}, "ground_state": {"method": "r²SCAN", "program": "dft", "energy_above_hull_meV_per_atom": 6, "magnetic_order": "antiferromagnetic"}, "notes_on_the_results": {"notes": ["In the calculated order, spins are parallel out to 2.55 Å, and opposed in all of the Mn–Mn pairs at 4.05 Å and in none at 4.08 Å. The real crystal's pattern can be another.", "Spin–orbit coupling is added to the collinear state by second variation. In r²SCAN the spin moments within atomic spheres are Mn ±2.42, Ge2 ±0.13, Ge3 ±0.15 μB.", "The spins lie in the plane at right angles to c. Along c they cost 0.053 meV per magnetic atom more, so K = −0.278 MJ/m³, to within about 0.019 from the k-points and how they are summed.", "In meV per magnetic atom, the energy along a less that along c is made of +0.043 from spin–orbit coupling in second variation with smearing, +0.007 from removing the smearing and −0.103 from the dipolar fields between the atoms (without a sample's shape). Half the change in each element's spin–orbit energy is Hf −0.015, Mn +0.118, Ge −0.061. That splits what two elements cause together equally between them, and would add up to the first part if second order were exact.", "Orbital moments are means over a site's atoms, projected on orthogonalised (Löwdin) atomic orbitals, in second variation, and positive where parallel to the atom's spin.", "The dipolar part is summed over the spin density of the run without spin–orbit coupling. It leaves out each atom's field on itself, taking an atom to be all the points that lie nearest to it. With touching spheres as the atoms, it would be −0.102 meV per magnetic atom, in place of −0.103.", "In its projected form, r²SCAN sees the spin density only along the direction that is being tested, so a tilt of the spins away from that direction has no exchange field. Symmetry lets the spins cant when they lie along some of these directions. The projected form leaves out the energy of that canting, which can exceed the whole anisotropy, and reverse its sign.", "The finest k-mesh has 1,536 points. The directions' energies are summed on it by tetrahedra, which have no smearing but converge more slowly with the k-mesh. The density, the spin and orbital moments and the elements' shares have a Gaussian smearing of 0.1 eV. The PAW data and the cutoff, of 528 eV, are the defaults of the DFT code."]}, "run_times": {"this_property": ["r²SCAN single point (26 atoms, 192 k-points, spin-polarised): 27 s on 8 vCPUs (AMD EPYC).", "NumPy and SciPy, dipolar sum over the spin density: 10 s on 8 vCPUs (AMD EPYC).", "r²SCAN single point with force-theorem magnetic anisotropy, continued from the converged state (26 atoms, 192 k-points, 1,536-point k-mesh for the non-self-consistent bands, spin-polarised): 5.9 min on 8 vCPUs (AMD EPYC).", "Together these used 52 vCPU-minutes."]}}